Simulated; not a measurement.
{"formula": "K2PaF7", "space_group": "C2/c", "property": "surface energy and band edges", "of": {"face": "(2 0 -1)", "termination": "half a plane of F, with F at 0.57 Å beneath it as cut"}, "method": {"name": "r²SCAN on a slab, with HSE06 for the band edges that are marked so", "program": "dft", "known_error": "In our tests on ten faces, ionisation energies were on average 0.4 eV off in HSE06 and 0.8 in r²SCAN, and up to 1.1 and 1.7 too low (MgO), and seven faces' affinities 0.3 and 0.4 eV off on average, and up to 0.9 and 1.2; the surface energy is untested."}, "notes": ["The cut leaves half of one plane on each side, and a face that ends in a whole plane can have very different values.", "The cut breaks 17.1 K–F (2.64 to 2.78 Å) and 4.3 Pa–F (2.50 Å) bonds per nm², for the two new faces together.", "The slab is bare and stoichiometric. A learned potential (PET-OMat) chose its cut and starting positions, from which r²SCAN relaxed it, with its middle held. A reconstruction may have been missed.", "The remaining notes are on the crystal's structure and ground state.", "Few compounds of Pa have been made, so a missing competing phase is likelier than usual.", "Where empty 5f levels set the gap, that in r²SCAN can be far narrower than a hybrid functional's, and we haven't tested it against measurement.", "With spin–orbit coupling a gap in r²SCAN is usually too narrow, so it needn't be nearer the real one than the gap without."], "structure": {"cell": {"a": 13.697, "b": 6.71, "c": 8.14, "beta": 125.32}, "sites": [["K", "8f", 0.1758, 0.008, 0.2479], ["Pa", "4e", 0, 0.5243, 0.25], ["F", "4e", 0, 0.8516, 0.25], ["F", "8f", 0.0766, 0.3647, 0.068], ["F", "8f", 0.1142, 0.2768, 0.4342], ["F", "8f", 0.1783, 0.3828, 0.8539]], "relaxed_in": "r²SCAN", "starting_structure": "a measured one from the Crystallography Open Database", "slab": {"atoms": 60, "thickness_A": 19.6, "surface_cell": {"a": 6.71, "b": 7.74, "gamma": 64.3}}}, "values": {"surface_energy_J_per_m2": 0.3, "ionisation_energy_eV": 8.68, "electron_affinity_eV": 4.05, "ionisation_energy_hse06_eV": 9.8, "electron_affinity_hse06_eV": 3.44, "gap_at_face_eV": 4.63, "tensile_surface_stress_averaged_over_directions_N_per_m": 0.5, "outer_atoms_move_out_from_slab_middle_A": {"F": 0.28}}, "ground_state": {"method": "r²SCAN", "program": "dft", "energy_above_hull_meV_per_atom": 0, "magnetic_order": "none"}, "notes_on_the_results": {"notes": ["The values leave out spin–orbit coupling, which takes the crystal's gap from 4.63 to 4.31 eV, and can move both band edges."]}, "run_times": {"this_property": ["The learned potential PET-OMat, first guess at the structure, which DFT may not use (20 atoms): 10 s on 4 vCPUs (Intel Xeon).", "The learned potential PET-OMat, screening and relaxations of candidate slabs, 3 runs (at most 128 atoms): from 2.7 min (1 face) to 9.0 min (15 faces) on 16 vCPUs, summing to 15 min.", "r²SCAN relaxation in a fixed cell, 6 runs (cell with vacuum): from 33 s (40 atoms, 9 k-points, 7 steps) to 61 s (100 atoms, 6 k-points, 6 steps) on 16 vCPUs (AMD EPYC), summing to 4.1 min.", "r²SCAN single point, 7 runs (cell with vacuum): from 13 s (40 atoms, 9 k-points) to 41 s (100 atoms, 6 k-points) on 16 vCPUs (AMD EPYC), summing to 2.7 min.", "r²SCAN single point, 5 runs: from 15 s (20 atoms, 36 k-points) to 38 s (40 atoms, 4 k-points, cell with vacuum) on 4 vCPUs, summing to 2.0 min.", "r²SCAN single point with band energies, 3 runs (cell with vacuum): from 39 s (60 atoms, 9 k-points, bands at 20 k-points) to 72 s (100 atoms, 6 k-points, bands at 14 k-points) on 16 vCPUs (AMD EPYC), summing to 2.5 min.", "r²SCAN single point with band energies (20 atoms, 3×3×3 k-mesh, bands at 1 k-point): 10 s on 4 vCPUs (Intel Xeon).", "HSE06 single point with band energies (20 atoms, 3×3×3 k-mesh, bands at 6 k-points): 2.2 min on 16 vCPUs (AMD EPYC).", "HSE06 single point, 3 runs (4 k-points, cell with vacuum): from 10 min (40 atoms) to 59 min (60 atoms) on 16 vCPUs (AMD EPYC), summing to 81 min.", "Together these used 29 vCPU-hours.", "These runs were for 3 cuts of its faces together."]}}